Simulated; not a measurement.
{"material": "amorphous P₂Zr₂O₉ on 4H-SiC", "family": "amorphous insulators on GaN and silicon carbide", "design": {"channel": "4H-SiC", "host": "P", "guest": "Zr", "share": 0.5, "nitrogen": 0}, "what": "one periodic stack of amorphous P₂Zr₂O₉ and 4H-SiC(0001), with two interfaces", "formula": "Zr16C120H24O84P16Si120", "method": "Quenched from the melt with the learned potential PET-MAD, and partly relaxed in r²SCAN with the channel's inner planes held. The barriers use this stack's line-up, HSE06 edges for the channel, and dielectric-dependent PBE0 edges for the vibrating glass. The channel is two mirrored halves, whose backs are capped with hydrogen and face each other across a gap.", "check_against_measurements": {"summary": "Barriers for holes were compared with 18 photoemission values from three groups, mostly of simple oxides on GaN. A change of insulator within one group's values was 0.63 eV off, against 1.03 eV for predicting no change, but among the metal oxides alone it was hardly better than predicting no change. Barriers for electrons failed the same check (1.6 eV off, no better than no change), and oxynitrides, the interface's own dipole and the other properties are unchecked.", "properties": {"barrier for holes": {"bar": "missed, with an error in a change of 0.63 eV, where 0.5 was allowed and predicting no change gives 1.03", "least_change_taken_as_resolved": "0.65 eV"}}, "failed": {"barrier for electrons": "an error in a change of 1.63 eV, against a bar of 0.50 and 1.60 for predicting no change"}}, "known_limit": "Against 12 measured cases on GaN and SiC, ten of this method's conduction edges were within about 0.8 eV, as often high as low. MgO's was about 3 eV too low, and that of an oxide of Al and Ti 1.5 eV too high. So a change in the barrier for electrons between insulators was no better than predicting none.", "caveats": ["By our own rule, a cell is partly crystallised if its cations' strongest Bragg peak is over half a perfect crystal's. Glassy ones have 0.15 to 0.4 of it, and some lie between.", "The hybrid's gaps of these glasses can miss those of real films by about 2 eV either way. Silica's is 9.9 eV against a measured 8.9 (Afanas'ev and Stesmans, 2000), and MgO's barriers on GaN are 2.3 eV for holes and 0.1 for electrons, against a measured 1.2 and 2.8 (Supardan and colleagues, 2019)."], "quench_ps": 13.8, "partly_crystallised": false, "strongest_bragg_peak_of_the_cations": 0.333, "barriers_ev": {"electrons": 1.705, "holes": 2.771}, "r2scan_gap_at_one_k_point_ev": 2.465, "largest_force_left_ev_angstrom": 0.576, "structure_from_learned_potential": {"lattice_angstrom": [[9.228, 5.328, 0.0], [-9.228, 5.328, 0.0], [0.0, 0.0, 47.212]], "sites_fractional": [["Si", 0.0015, 0.5085, 0.5827], ["Si", 0.1729, 0.8352, 0.5792], ["Si", 0.0044, 0.9998, 0.581], ["Si", 0.161, 0.3319, 0.5829], ["Si", 0.3322, 0.6689, 0.5809], ["Si", 0.3326, 0.1673, 0.5792], ["Si", 0.494, 0.4968, 0.5811], ["Si", 0.6667, 0.8362, 0.5793], ["Si", 0.5021, 0.0015, 0.5788], ["Si", 0.6604, 0.3335, 0.5819], ["Si", 0.8323, 0.665, 0.5803], ["Si", 0.8316, 0.1674, 0.5786], ["C", 0.1671, 0.6673, 0.5665], ["C", 0.3369, 0.0028, 0.5662], ["C", 0.1656, 0.1693, 0.5674], ["C", 0.3283, 0.4989, 0.5685], ["C", 0.4997, 0.8337, 0.5665], ["C", 0.498, 0.3343, 0.5665], ["C", 0.6637, 0.6669, 0.5682], ["C", 0.8363, 0.0009, 0.5671], ["C", 0.6661, 0.1694, 0.5666], ["C", 0.8311, 0.4977, 0.5679], ["C", 0.0017, 0.8328, 0.5673], ["C", 0.9986, 0.3368, 0.5688], ["Si", 0.1663, 0.6664, 0.5271], ["Si", 0.3342, 0.0005, 0.5266], ["Si", 0.1664, 0.1678, 0.5274], ["Si", 0.3317, 0.499, 0.5279], ["Si", 0.4995, 0.833, 0.5268], ["Si", 0.4999, 0.3337, 0.5271], ["Si", 0.6658, 0.6665, 0.5275], ["Si", 0.8342, 1.0, 0.527], ["Si", 0.6664, 0.1677, 0.5269], ["Si", 0.8331, 0.4992, 0.5278], ["Si", 0.0003, 0.833, 0.5273], ["Si", 0.0002, 0.3346, 0.5278], ["C", 0.1667, 0.5, 0.5139], ["C", 0.3333, 0.8333, 0.5139], ["C", 0.1667, 1.0, 0.5139], ["C", 0.3333, 0.3333, 0.5139], ["C", 0.5, 0.6667, 0.5139], ["C", 0.5, 0.1667, 0.5139], ["C", 0.6667, 0.5, 0.5139], ["C", 0.8333, 0.8333, 0.5139], ["C", 0.6667, 1.0, 0.5139], ["C", 0.8333, 0.3333, 0.5139], ["C", 0.0, 0.6667, 0.5139], ["C", 0.0, 0.1667, 0.5139], ["Si", 0.1667, 0.5, 0.4738], ["Si", 0.3333, 0.8333, 0.4738], ["Si", 0.1667, 1.0, 0.4738], ["Si", 0.3333, 0.3333, 0.4738], ["Si", 0.5, 0.6667, 0.4738], ["Si", 0.5, 0.1667, 0.4738], ["Si", 0.6667, 0.5, 0.4738], ["Si", 0.8333, 0.8333, 0.4738], ["Si", 0.6667, 1.0, 0.4738], ["Si", 0.8333, 0.3333, 0.4738], ["Si", 0.0, 0.6667, 0.4738], ["Si", 0.0, 0.1667, 0.4738], ["C", 0.1667, 0.6667, 0.4604], ["C", 0.3333, 0.0, 0.4604], ["C", 0.1667, 0.1667, 0.4604], ["C", 0.3333, 0.5, 0.4604], ["C", 0.5, 0.8333, 0.4604], ["C", 0.5, 0.3333, 0.4604], ["C", 0.6667, 0.6667, 0.4604], ["C", 0.8333, 0.0, 0.4604], ["C", 0.6667, 0.1667, 0.4604], ["C", 0.8333, 0.5, 0.4604], ["C", 0.0, 0.8333, 0.4604], ["C", 0.0, 0.3333, 0.4604], ["Si", 0.1667, 0.6667, 0.4204], ["Si", 0.3333, 0.0, 0.4204], ["Si", 0.1667, 0.1667, 0.4204], ["Si", 0.3333, 0.5, 0.4204], ["Si", 0.5, 0.8333, 0.4204], ["Si", 0.5, 0.3333, 0.4204], ["Si", 0.6667, 0.6667, 0.4204], ["Si", 0.8333, 0.0, 0.4204], ["Si", 0.6667, 0.1667, 0.4204], ["Si", 0.8333, 0.5, 0.4204], ["Si", 0.0, 0.8333, 0.4204], ["Si", 0.0, 0.3333, 0.4204], ["C", 1.0, 0.5, 0.4072], ["C", 0.1667, 0.8333, 0.4072], ["C", 0.0, 0.0, 0.4072], ["C", 0.1667, 0.3333, 0.4072], ["C", 0.3333, 0.6667, 0.4072], ["C", 0.3333, 0.1667, 0.4072], ["C", 0.5, 0.5, 0.4072], ["C", 0.6667, 0.8333, 0.4072], ["C", 0.5, 1.0, 0.4072], ["C", 0.6667, 0.3333, 0.4072], ["C", 0.8333, 0.6667, 0.4072], ["C", 0.8333, 0.1667, 0.4072], ["Si", 1.0, 0.5, 0.3671], ["Si", 0.1667, 0.8333, 0.3671], ["Si", 0.0, 0.0, 0.3671], ["Si", 0.1667, 0.3333, 0.3671], ["Si", 0.3333, 0.6667, 0.3671], ["Si", 0.3333, 0.1667, 0.3671], ["Si", 0.5, 0.5, 0.3671], ["Si", 0.6667, 0.8333, 0.3671], ["Si", 0.5, 1.0, 0.3671], ["Si", 0.6667, 0.3333, 0.3671], ["Si", 0.8333, 0.6667, 0.3671], ["Si", 0.8333, 0.1667, 0.3671], ["C", 0.1667, 0.6667, 0.3538], ["C", 0.3333, 0.0, 0.3538], ["C", 0.1667, 0.1667, 0.3538], ["C", 0.3333, 0.5, 0.3538], ["C", 0.5, 0.8333, 0.3538], ["C", 0.5, 0.3333, 0.3538], ["C", 0.6667, 0.6667, 0.3538], ["C", 0.8333, 0.0, 0.3538], ["C", 0.6667, 0.1667, 0.3538], ["C", 0.8333, 0.5, 0.3538], ["C", 0.0, 0.8333, 0.3538], ["C", 0.0, 0.3333, 0.3538], ["H", 0.1667, 0.6667, 0.3311], ["H", 0.3333, 0.0, 0.3311], ["H", 0.1667, 0.1667, 0.3311], ["H", 0.3333, 0.5, 0.3311], ["H", 0.5, 0.8333, 0.3311], ["H", 0.5, 0.3333, 0.3311], ["H", 0.6667, 0.6667, 0.3311], ["H", 0.8333, 0.0, 0.3311], ["H", 0.6667, 0.1667, 0.3311], ["H", 0.8333, 0.5, 0.3311], ["H", 0.0, 0.8333, 0.3311], ["H", 0.0, 0.3333, 0.3311], ["Si", 0.998, 0.5037, 0.0007], ["Si", 0.173, 0.8437, 0.9971], ["Si", 0.9994, 0.0042, 0.0015], ["Si", 0.159, 0.3252, 0.9996], ["Si", 0.338, 0.6676, 0.9991], ["Si", 0.3366, 0.1702, 0.0014], ["Si", 0.4963, 0.5021, 0.0001], ["Si", 0.6711, 0.847, 0.9988], ["Si", 0.5008, 0.0052, 0.9978], ["Si", 0.6686, 0.3386, 0.0022], ["Si", 0.8335, 0.6689, 0.0016], ["Si", 0.8318, 0.1724, 0.002], ["C", 0.1692, 0.6712, 0.0107], ["C", 0.3358, 0.0027, 0.0135], ["C", 0.1674, 0.1676, 0.0143], ["C", 0.3278, 0.4967, 0.0128], ["C", 0.4997, 0.8368, 0.0125], ["C", 0.5025, 0.3398, 0.0138], ["C", 0.6659, 0.6719, 0.0119], ["C", 0.8358, 0.0064, 0.0147], ["C", 0.6636, 0.1697, 0.0141], ["C", 0.8347, 0.5041, 0.0153], ["C", 0.0016, 0.8362, 0.0123], ["C", 0.0015, 0.3389, 0.0135], ["Si", 0.1677, 0.6681, 0.0524], ["Si", 0.3339, 0.9998, 0.053], ["Si", 0.1666, 0.1669, 0.0538], ["Si", 0.3319, 0.4991, 0.0531], ["Si", 0.4998, 0.8343, 0.0527], ["Si", 0.5005, 0.3346, 0.0536], ["Si", 0.6663, 0.6679, 0.0528], ["Si", 0.8334, 0.0007, 0.0538], ["Si", 0.6652, 0.1664, 0.0536], ["Si", 0.8336, 0.5004, 0.0543], ["Si", 0.0009, 0.834, 0.053], ["Si", 0.0008, 0.3347, 0.0535], ["C", 0.1667, 0.5, 0.0665], ["C", 0.3333, 0.8333, 0.0665], ["C", 0.1667, 1.0, 0.0665], ["C", 0.3333, 0.3333, 0.0665], ["C", 0.5, 0.6667, 0.0665], ["C", 0.5, 0.1667, 0.0665], ["C", 0.6667, 0.5, 0.0665], ["C", 0.8333, 0.8333, 0.0665], ["C", 0.6667, 1.0, 0.0665], ["C", 0.8333, 0.3333, 0.0665], ["C", 0.0, 0.6667, 0.0665], ["C", 0.0, 0.1667, 0.0665], ["Si", 0.1667, 0.5, 0.1067], ["Si", 0.3333, 0.8333, 0.1067], ["Si", 0.1667, 1.0, 0.1067], ["Si", 0.3333, 0.3333, 0.1067], ["Si", 0.5, 0.6667, 0.1067], ["Si", 0.5, 0.1667, 0.1067], ["Si", 0.6667, 0.5, 0.1067], ["Si", 0.8333, 0.8333, 0.1067], ["Si", 0.6667, 1.0, 0.1067], ["Si", 0.8333, 0.3333, 0.1067], ["Si", 0.0, 0.6667, 0.1067], ["Si", 0.0, 0.1667, 0.1067], ["C", 0.1667, 0.6667, 0.12], ["C", 0.3333, 0.0, 0.12], ["C", 0.1667, 0.1667, 0.12], ["C", 0.3333, 0.5, 0.12], ["C", 0.5, 0.8333, 0.12], ["C", 0.5, 0.3333, 0.12], ["C", 0.6667, 0.6667, 0.12], ["C", 0.8333, 0.0, 0.12], ["C", 0.6667, 0.1667, 0.12], ["C", 0.8333, 0.5, 0.12], ["C", 0.0, 0.8333, 0.12], ["C", 0.0, 0.3333, 0.12], ["Si", 0.1667, 0.6667, 0.16], ["Si", 0.3333, 0.0, 0.16], ["Si", 0.1667, 0.1667, 0.16], ["Si", 0.3333, 0.5, 0.16], ["Si", 0.5, 0.8333, 0.16], ["Si", 0.5, 0.3333, 0.16], ["Si", 0.6667, 0.6667, 0.16], ["Si", 0.8333, 0.0, 0.16], ["Si", 0.6667, 0.1667, 0.16], ["Si", 0.8333, 0.5, 0.16], ["Si", 0.0, 0.8333, 0.16], ["Si", 0.0, 0.3333, 0.16], ["C", 1.0, 0.5, 0.1732], ["C", 0.1667, 0.8333, 0.1732], ["C", 0.0, 0.0, 0.1732], ["C", 0.1667, 0.3333, 0.1732], ["C", 0.3333, 0.6667, 0.1732], ["C", 0.3333, 0.1667, 0.1732], ["C", 0.5, 0.5, 0.1732], ["C", 0.6667, 0.8333, 0.1732], ["C", 0.5, 1.0, 0.1732], ["C", 0.6667, 0.3333, 0.1732], ["C", 0.8333, 0.6667, 0.1732], ["C", 0.8333, 0.1667, 0.1732], ["Si", 1.0, 0.5, 0.2133], ["Si", 0.1667, 0.8333, 0.2133], ["Si", 0.0, 0.0, 0.2133], ["Si", 0.1667, 0.3333, 0.2133], ["Si", 0.3333, 0.6667, 0.2133], ["Si", 0.3333, 0.1667, 0.2133], ["Si", 0.5, 0.5, 0.2133], ["Si", 0.6667, 0.8333, 0.2133], ["Si", 0.5, 1.0, 0.2133], ["Si", 0.6667, 0.3333, 0.2133], ["Si", 0.8333, 0.6667, 0.2133], ["Si", 0.8333, 0.1667, 0.2133], ["C", 0.1667, 0.6667, 0.2267], ["C", 0.3333, 0.0, 0.2267], ["C", 0.1667, 0.1667, 0.2267], ["C", 0.3333, 0.5, 0.2267], ["C", 0.5, 0.8333, 0.2267], ["C", 0.5, 0.3333, 0.2267], ["C", 0.6667, 0.6667, 0.2267], ["C", 0.8333, 0.0, 0.2267], ["C", 0.6667, 0.1667, 0.2267], ["C", 0.8333, 0.5, 0.2267], ["C", 0.0, 0.8333, 0.2267], ["C", 0.0, 0.3333, 0.2267], ["H", 0.1667, 0.6667, 0.2493], ["H", 0.3333, 0.0, 0.2493], ["H", 0.1667, 0.1667, 0.2493], ["H", 0.3333, 0.5, 0.2493], ["H", 0.5, 0.8333, 0.2493], ["H", 0.5, 0.3333, 0.2493], ["H", 0.6667, 0.6667, 0.2493], ["H", 0.8333, 0.0, 0.2493], ["H", 0.6667, 0.1667, 0.2493], ["H", 0.8333, 0.5, 0.2493], ["H", 0.0, 0.8333, 0.2493], ["H", 0.0, 0.3333, 0.2493], ["O", 0.6212, 0.8196, 0.79], ["O", 0.0711, 0.9977, 0.6824], ["O", 0.0757, 0.352, 0.7661], ["Zr", 0.7952, 0.1016, 0.694], ["P", 0.7468, 0.5816, 0.8458], ["Zr", 0.544, 0.6246, 0.8881], ["O", 0.141, 0.3892, 0.8512], ["O", 0.1387, 0.6576, 0.7804], ["Zr", 0.1926, 0.5707, 0.7488], ["O", 0.0197, 0.5381, 0.6168], ["O", 0.9122, 0.0948, 0.8221], ["O", 0.3677, 0.1056, 0.8481], ["P", 0.0363, 0.9548, 0.7631], ["P", 0.9737, 0.1976, 0.7573], ["O", 0.3426, 0.8851, 0.824], ["O", 0.3565, 0.654, 0.9643], ["O", 0.6364, 0.4764, 0.6655], ["Zr", 0.0062, 0.1834, 0.8565], ["O", 0.1113, 0.8889, 0.8453], ["O", 0.3476, 0.1799, 0.9679], ["O", 0.8813, 0.6434, 0.8264], ["O", 0.643, 0.9007, 0.8447], ["O", 0.5776, 0.9659, 0.7086], ["O", 0.6342, 0.9154, 0.8983], ["Zr", 0.4782, 0.3324, 0.6419], ["O", 0.2535, 0.2973, 0.6616], ["O", 0.5554, 0.6907, 0.9289], ["P", 0.0576, 0.1457, 0.9448], ["P", 0.6697, 0.0059, 0.6258], ["P", 0.9085, 0.8752, 0.6858], ["O", 0.6332, 0.3236, 0.616], ["O", 0.0262, 0.9999, 0.6152], ["O", 0.3675, 0.3187, 0.7253], ["O", 0.4765, 0.4764, 0.6152], ["O", 0.1282, 0.2862, 0.9647], ["O", 0.8279, 0.1887, 0.9686], ["Zr", 0.5263, 0.6086, 0.7952], ["Zr", 0.1914, 0.671, 0.6446], ["P", 0.1323, 0.326, 0.6519], ["O", 0.6479, 0.5637, 0.7713], ["O", 0.6916, 0.3711, 0.967], ["O", 0.0009, 0.0161, 0.9667], ["Zr", 0.6457, 0.336, 0.8983], ["O", 0.5822, 0.1077, 0.8173], ["P", 0.6562, 0.9925, 0.8704], ["O", 0.0931, 0.908, 0.7878], ["O", 0.9063, 0.4983, 0.6779], ["O", 0.5445, 0.584, 0.718], ["O", 0.9661, 0.5045, 0.9653], ["O", 0.8201, 0.9251, 0.7025], ["O", 0.0193, 0.5081, 0.7243], ["O", 0.2695, 0.4857, 0.7142], ["O", 0.9626, 0.1734, 0.7258], ["O", 0.1355, 0.0026, 0.7375], ["O", 0.2238, 0.9607, 0.8928], ["O", 0.7928, 0.2779, 0.7076], ["O", 0.0319, 0.0985, 0.7718], ["Zr", 0.7149, 0.0153, 0.8046], ["O", 0.6063, 0.5511, 0.8292], ["O", 0.5355, 0.4514, 0.8966], ["O", 0.3784, 0.5184, 0.7598], ["O", 0.8265, 0.655, 0.6141], ["O", 0.3501, 0.1253, 0.6659], ["O", 0.1523, 0.1213, 0.8655], ["O", 0.7505, 0.6872, 0.869], ["P", 0.8755, 0.4437, 0.7082], ["O", 0.5129, 0.0196, 0.9631], ["Zr", 0.7031, 0.0534, 0.9388], ["P", 0.4098, 0.8843, 0.7068], ["O", 0.3126, 0.4835, 0.9225], ["O", 0.7774, 0.4839, 0.7254], ["O", 0.3266, 0.1554, 0.6136], ["O", 0.3317, 0.6814, 0.6151], ["Zr", 0.8405, 0.6211, 0.6541], ["O", 0.0747, 0.7706, 0.657], ["O", 0.1327, 0.316, 0.6179], ["O", 0.1694, 0.1366, 0.9268], ["O", 0.5309, 0.0031, 0.6144], ["O", 0.3657, 0.0014, 0.7139], ["P", 0.4178, 0.5768, 0.9442], ["O", 0.1658, 0.4797, 0.6591], ["O", 0.8056, 0.1421, 0.6137], ["O", 0.7173, 0.2114, 0.9151], ["O", 0.8023, 0.1347, 0.8696], ["O", 0.1894, 0.869, 0.9633], ["O", 0.1601, 0.6219, 0.8404], ["O", 0.6857, 0.886, 0.966], ["O", 0.8822, 0.8371, 0.7558], ["P", 0.4509, 0.0265, 0.8368], ["O", 0.2055, 0.8517, 0.6133], ["O", 0.8153, 0.5051, 0.9227], ["O", 0.4746, 0.4997, 0.9654], ["O", 0.7248, 0.4391, 0.8589], ["O", 0.8932, 0.7394, 0.7007], ["P", 0.2522, 0.5495, 0.8426], ["O", 0.6775, 0.0157, 0.6572], ["Zr", 0.1028, 0.7445, 0.8142], ["Zr", 0.1667, 0.9819, 0.6404], ["P", 0.2063, 0.0121, 0.8644], ["O", 0.8341, 0.6443, 0.9663], ["O", 0.6681, 0.8676, 0.6146], ["P", 0.8286, 0.5055, 0.954], ["O", 0.8457, 0.8223, 0.6566], ["O", 0.3251, 0.5488, 0.8146], ["O", 0.525, 0.0261, 0.8667], ["O", 0.9347, 0.1261, 0.9259], ["O", 0.9838, 0.2161, 0.6649], ["O", 0.3471, 0.8123, 0.678], ["O", 0.3414, 0.7688, 0.7307], ["P", 0.39, 0.474, 0.728], ["Zr", 0.7405, 0.6437, 0.7355], ["O", 0.4625, 0.1821, 0.9126], ["Zr", 0.2739, 0.1196, 0.7051], ["Zr", 0.3004, 0.0481, 0.935], ["O", 0.3712, 0.6149, 0.8653], ["O", 0.8205, 0.1389, 0.7703]]}, "structure_after_r2scan": {"lattice_angstrom": [[9.228, 5.328, 0.0], [-9.228, 5.328, 0.0], [0.0, 0.0, 47.212]], "sites_fractional": [["Si", 0.999, 0.5062, 0.5831], ["Si", 0.1712, 0.8332, 0.5792], ["Si", 0.0045, 0.9977, 0.581], ["Si", 0.1593, 0.3283, 0.5827], ["Si", 0.3315, 0.6661, 0.5806], ["Si", 0.3324, 0.1646, 0.5798], ["Si", 0.4935, 0.4941, 0.5814], ["Si", 0.6661, 0.8342, 0.5793], ["Si", 0.5012, 0.9992, 0.5788], ["Si", 0.6605, 0.3315, 0.5816], ["Si", 0.831, 0.6634, 0.5797], ["Si", 0.8306, 0.1651, 0.579], ["C", 0.1657, 0.665, 0.5669], ["C", 0.336, 0.0007, 0.5663], ["C", 0.1659, 0.1673, 0.5676], ["C", 0.3278, 0.4962, 0.5686], ["C", 0.499, 0.8318, 0.5665], ["C", 0.4973, 0.3319, 0.5667], ["C", 0.6625, 0.6651, 0.5682], ["C", 0.8362, 0.9995, 0.5673], ["C", 0.6657, 0.1673, 0.5668], ["C", 0.8305, 0.4963, 0.5677], ["C", 0.0006, 0.8309, 0.5671], ["C", 0.9974, 0.335, 0.5691], ["Si", 0.1658, 0.6658, 0.5272], ["Si", 0.3343, 0.0003, 0.5267], ["Si", 0.1667, 0.1674, 0.5275], ["Si", 0.3317, 0.4985, 0.5279], ["Si", 0.4994, 0.8326, 0.5268], ["Si", 0.4996, 0.3331, 0.5272], ["Si", 0.6653, 0.6661, 0.5275], ["Si", 0.8344, 0.9998, 0.5272], ["Si", 0.6664, 0.1674, 0.527], ["Si", 0.833, 0.4987, 0.5277], ["Si", 0.0002, 0.8328, 0.5272], ["Si", 0.9997, 0.3343, 0.5279], ["C", 0.1667, 0.5, 0.5139], ["C", 0.3333, 0.8333, 0.5139], ["C", 0.1667, 1.0, 0.5139], ["C", 0.3333, 0.3333, 0.5139], ["C", 0.5, 0.6667, 0.5139], ["C", 0.5, 0.1667, 0.5139], ["C", 0.6667, 0.5, 0.5139], ["C", 0.8333, 0.8333, 0.5139], ["C", 0.6667, 1.0, 0.5139], ["C", 0.8333, 0.3333, 0.5139], ["C", 0.0, 0.6667, 0.5139], ["C", 0.0, 0.1667, 0.5139], ["Si", 0.1667, 0.5, 0.4738], ["Si", 0.3333, 0.8333, 0.4738], ["Si", 0.1667, 1.0, 0.4738], ["Si", 0.3333, 0.3333, 0.4738], ["Si", 0.5, 0.6667, 0.4738], ["Si", 0.5, 0.1667, 0.4738], ["Si", 0.6667, 0.5, 0.4738], ["Si", 0.8333, 0.8333, 0.4738], ["Si", 0.6667, 1.0, 0.4738], ["Si", 0.8333, 0.3333, 0.4738], ["Si", 0.0, 0.6667, 0.4738], ["Si", 0.0, 0.1667, 0.4738], ["C", 0.1667, 0.6667, 0.4604], ["C", 0.3333, 0.0, 0.4604], ["C", 0.1667, 0.1667, 0.4604], ["C", 0.3333, 0.5, 0.4604], ["C", 0.5, 0.8333, 0.4604], ["C", 0.5, 0.3333, 0.4604], ["C", 0.6667, 0.6667, 0.4604], ["C", 0.8333, 0.0, 0.4604], ["C", 0.6667, 0.1667, 0.4604], ["C", 0.8333, 0.5, 0.4604], ["C", 0.0, 0.8333, 0.4604], ["C", 0.0, 0.3333, 0.4604], ["Si", 0.1667, 0.6667, 0.4204], ["Si", 0.3333, 0.0, 0.4204], ["Si", 0.1667, 0.1667, 0.4204], ["Si", 0.3333, 0.5, 0.4204], ["Si", 0.5, 0.8333, 0.4204], ["Si", 0.5, 0.3333, 0.4204], ["Si", 0.6667, 0.6667, 0.4204], ["Si", 0.8333, 0.0, 0.4204], ["Si", 0.6667, 0.1667, 0.4204], ["Si", 0.8333, 0.5, 0.4204], ["Si", 0.0, 0.8333, 0.4204], ["Si", 0.0, 0.3333, 0.4204], ["C", 1.0, 0.5, 0.4072], ["C", 0.1667, 0.8333, 0.4072], ["C", 0.0, 0.0, 0.4072], ["C", 0.1667, 0.3333, 0.4072], ["C", 0.3333, 0.6667, 0.4072], ["C", 0.3333, 0.1667, 0.4072], ["C", 0.5, 0.5, 0.4072], ["C", 0.6667, 0.8333, 0.4072], ["C", 0.5, 1.0, 0.4072], ["C", 0.6667, 0.3333, 0.4072], ["C", 0.8333, 0.6667, 0.4072], ["C", 0.8333, 0.1667, 0.4072], ["Si", 1.0, 0.5, 0.3671], ["Si", 0.1667, 0.8333, 0.3671], ["Si", 0.0, 0.0, 0.3671], ["Si", 0.1667, 0.3333, 0.3671], ["Si", 0.3333, 0.6667, 0.3671], ["Si", 0.3333, 0.1667, 0.3671], ["Si", 0.5, 0.5, 0.3671], ["Si", 0.6667, 0.8333, 0.3671], ["Si", 0.5, 1.0, 0.3671], ["Si", 0.6667, 0.3333, 0.3671], ["Si", 0.8333, 0.6667, 0.3671], ["Si", 0.8333, 0.1667, 0.3671], ["C", 0.1667, 0.6667, 0.3538], ["C", 0.3333, 0.0, 0.3538], ["C", 0.1667, 0.1667, 0.3538], ["C", 0.3333, 0.5, 0.3538], ["C", 0.5, 0.8333, 0.3538], ["C", 0.5, 0.3333, 0.3538], ["C", 0.6667, 0.6667, 0.3538], ["C", 0.8333, 0.0, 0.3538], ["C", 0.6667, 0.1667, 0.3538], ["C", 0.8333, 0.5, 0.3538], ["C", 0.0, 0.8333, 0.3538], ["C", 0.0, 0.3333, 0.3538], ["H", 0.1667, 0.6667, 0.3311], ["H", 0.3333, 0.0, 0.3311], ["H", 0.1667, 0.1667, 0.3311], ["H", 0.3333, 0.5, 0.3311], ["H", 0.5, 0.8333, 0.3311], ["H", 0.5, 0.3333, 0.3311], ["H", 0.6667, 0.6667, 0.3311], ["H", 0.8333, 0.0, 0.3311], ["H", 0.6667, 0.1667, 0.3311], ["H", 0.8333, 0.5, 0.3311], ["H", 0.0, 0.8333, 0.3311], ["H", 0.0, 0.3333, 0.3311], ["Si", 0.9984, 0.5021, 0.0003], ["Si", 0.1719, 0.84, 0.9978], ["Si", 0.9998, 0.0036, 0.9999], ["Si", 0.1607, 0.3239, 0.9985], ["Si", 0.3408, 0.6658, 0.9984], ["Si", 0.3384, 0.1689, 0.0014], ["Si", 0.4977, 0.4997, 0.0006], ["Si", 0.6699, 0.8479, 0.9976], ["Si", 0.4968, 0.0018, 0.0001], ["Si", 0.6686, 0.337, 0.0021], ["Si", 0.8325, 0.6674, 0.0012], ["Si", 0.8326, 0.1698, 0.0008], ["C", 0.1706, 0.6686, 0.0102], ["C", 0.3331, 0.0006, 0.0144], ["C", 0.1677, 0.1661, 0.0133], ["C", 0.3283, 0.4951, 0.0124], ["C", 0.4991, 0.8346, 0.0127], ["C", 0.5033, 0.3382, 0.014], ["C", 0.666, 0.672, 0.0113], ["C", 0.8363, 0.0046, 0.0137], ["C", 0.665, 0.1682, 0.0138], ["C", 0.835, 0.503, 0.015], ["C", 0.0006, 0.8352, 0.0117], ["C", 0.0019, 0.3368, 0.0125], ["Si", 0.1682, 0.6674, 0.0523], ["Si", 0.3331, 0.9995, 0.0535], ["Si", 0.1665, 0.1665, 0.0533], ["Si", 0.3314, 0.4985, 0.0529], ["Si", 0.4996, 0.8334, 0.0528], ["Si", 0.5007, 0.3342, 0.0538], ["Si", 0.6665, 0.6683, 0.0526], ["Si", 0.8335, 0.0004, 0.0532], ["Si", 0.6659, 0.1665, 0.0535], ["Si", 0.8336, 0.5003, 0.0542], ["Si", 0.0005, 0.8341, 0.0528], ["Si", 0.0009, 0.3341, 0.053], ["C", 0.1667, 0.5, 0.0665], ["C", 0.3333, 0.8333, 0.0665], ["C", 0.1667, 1.0, 0.0665], ["C", 0.3333, 0.3333, 0.0665], ["C", 0.5, 0.6667, 0.0665], ["C", 0.5, 0.1667, 0.0665], ["C", 0.6667, 0.5, 0.0665], ["C", 0.8333, 0.8333, 0.0665], ["C", 0.6667, 1.0, 0.0665], ["C", 0.8333, 0.3333, 0.0665], ["C", 0.0, 0.6667, 0.0665], ["C", 0.0, 0.1667, 0.0665], ["Si", 0.1667, 0.5, 0.1067], ["Si", 0.3333, 0.8333, 0.1067], ["Si", 0.1667, 1.0, 0.1067], ["Si", 0.3333, 0.3333, 0.1067], ["Si", 0.5, 0.6667, 0.1067], ["Si", 0.5, 0.1667, 0.1067], ["Si", 0.6667, 0.5, 0.1067], ["Si", 0.8333, 0.8333, 0.1067], ["Si", 0.6667, 1.0, 0.1067], ["Si", 0.8333, 0.3333, 0.1067], ["Si", 0.0, 0.6667, 0.1067], ["Si", 0.0, 0.1667, 0.1067], ["C", 0.1667, 0.6667, 0.12], ["C", 0.3333, 0.0, 0.12], ["C", 0.1667, 0.1667, 0.12], ["C", 0.3333, 0.5, 0.12], ["C", 0.5, 0.8333, 0.12], ["C", 0.5, 0.3333, 0.12], ["C", 0.6667, 0.6667, 0.12], ["C", 0.8333, 0.0, 0.12], ["C", 0.6667, 0.1667, 0.12], ["C", 0.8333, 0.5, 0.12], ["C", 0.0, 0.8333, 0.12], ["C", 0.0, 0.3333, 0.12], ["Si", 0.1667, 0.6667, 0.16], ["Si", 0.3333, 0.0, 0.16], ["Si", 0.1667, 0.1667, 0.16], ["Si", 0.3333, 0.5, 0.16], ["Si", 0.5, 0.8333, 0.16], ["Si", 0.5, 0.3333, 0.16], ["Si", 0.6667, 0.6667, 0.16], ["Si", 0.8333, 0.0, 0.16], ["Si", 0.6667, 0.1667, 0.16], ["Si", 0.8333, 0.5, 0.16], ["Si", 0.0, 0.8333, 0.16], ["Si", 0.0, 0.3333, 0.16], ["C", 1.0, 0.5, 0.1732], ["C", 0.1667, 0.8333, 0.1732], ["C", 0.0, 0.0, 0.1732], ["C", 0.1667, 0.3333, 0.1732], ["C", 0.3333, 0.6667, 0.1732], ["C", 0.3333, 0.1667, 0.1732], ["C", 0.5, 0.5, 0.1732], ["C", 0.6667, 0.8333, 0.1732], ["C", 0.5, 1.0, 0.1732], ["C", 0.6667, 0.3333, 0.1732], ["C", 0.8333, 0.6667, 0.1732], ["C", 0.8333, 0.1667, 0.1732], ["Si", 1.0, 0.5, 0.2133], ["Si", 0.1667, 0.8333, 0.2133], ["Si", 0.0, 0.0, 0.2133], ["Si", 0.1667, 0.3333, 0.2133], ["Si", 0.3333, 0.6667, 0.2133], ["Si", 0.3333, 0.1667, 0.2133], ["Si", 0.5, 0.5, 0.2133], ["Si", 0.6667, 0.8333, 0.2133], ["Si", 0.5, 1.0, 0.2133], ["Si", 0.6667, 0.3333, 0.2133], ["Si", 0.8333, 0.6667, 0.2133], ["Si", 0.8333, 0.1667, 0.2133], ["C", 0.1667, 0.6667, 0.2267], ["C", 0.3333, 0.0, 0.2267], ["C", 0.1667, 0.1667, 0.2267], ["C", 0.3333, 0.5, 0.2267], ["C", 0.5, 0.8333, 0.2267], ["C", 0.5, 0.3333, 0.2267], ["C", 0.6667, 0.6667, 0.2267], ["C", 0.8333, 0.0, 0.2267], ["C", 0.6667, 0.1667, 0.2267], ["C", 0.8333, 0.5, 0.2267], ["C", 0.0, 0.8333, 0.2267], ["C", 0.0, 0.3333, 0.2267], ["H", 0.1667, 0.6667, 0.2493], ["H", 0.3333, 0.0, 0.2493], ["H", 0.1667, 0.1667, 0.2493], ["H", 0.3333, 0.5, 0.2493], ["H", 0.5, 0.8333, 0.2493], ["H", 0.5, 0.3333, 0.2493], ["H", 0.6667, 0.6667, 0.2493], ["H", 0.8333, 0.0, 0.2493], ["H", 0.6667, 0.1667, 0.2493], ["H", 0.8333, 0.5, 0.2493], ["H", 0.0, 0.8333, 0.2493], ["H", 0.0, 0.3333, 0.2493], ["O", 0.6202, 0.7748, 0.8], ["O", 0.0832, 0.9775, 0.6856], ["O", 0.0653, 0.3087, 0.7686], ["Zr", 0.7888, 0.0674, 0.6953], ["P", 0.7288, 0.5207, 0.845], ["Zr", 0.5215, 0.5645, 0.8883], ["O", 0.1136, 0.3241, 0.8524], ["O", 0.1233, 0.6107, 0.7808], ["Zr", 0.1808, 0.5221, 0.7501], ["O", 0.0094, 0.5338, 0.6177], ["O", 0.9092, 0.0187, 0.8355], ["O", 0.3474, 0.0482, 0.8493], ["P", 0.0304, 0.9161, 0.7653], ["P", 0.9537, 0.1508, 0.7646], ["O", 0.3143, 0.8314, 0.8218], ["O", 0.3728, 0.6542, 0.9632], ["O", 0.65, 0.4726, 0.6645], ["Zr", 0.9899, 0.1335, 0.8691], ["O", 0.0961, 0.828, 0.8511], ["O", 0.3611, 0.1775, 0.9681], ["O", 0.8648, 0.5881, 0.8263], ["O", 0.6177, 0.8142, 0.8573], ["O", 0.5783, 0.92, 0.7101], ["O", 0.6128, 0.9103, 0.9067], ["Zr", 0.4814, 0.329, 0.6423], ["O", 0.2576, 0.2862, 0.6587], ["O", 0.5758, 0.6692, 0.9274], ["P", 0.077, 0.1473, 0.9426], ["P", 0.6673, 0.0016, 0.6262], ["P", 0.9218, 0.8506, 0.6868], ["O", 0.6368, 0.3225, 0.6159], ["O", 0.0296, 0.9962, 0.6151], ["O", 0.3739, 0.2837, 0.727], ["O", 0.4772, 0.4706, 0.6155], ["O", 0.1367, 0.2861, 0.9628], ["O", 0.8303, 0.1814, 0.967], ["Zr", 0.5172, 0.5625, 0.7965], ["Zr", 0.1968, 0.6567, 0.6456], ["P", 0.1305, 0.309, 0.6515], ["O", 0.6464, 0.541, 0.7703], ["O", 0.6928, 0.3652, 0.9665], ["O", 0.0007, 0.0179, 0.9644], ["Zr", 0.6593, 0.3129, 0.8992], ["O", 0.5634, 0.0428, 0.822], ["P", 0.6167, 0.9313, 0.8753], ["O", 0.0743, 0.8572, 0.7903], ["O", 0.9117, 0.4765, 0.6778], ["O", 0.5343, 0.5493, 0.7177], ["O", 0.9667, 0.504, 0.9648], ["O", 0.8255, 0.8974, 0.7015], ["O", 0.0121, 0.4659, 0.7246], ["O", 0.2552, 0.4319, 0.7155], ["O", 0.9056, 0.1137, 0.7343], ["O", 0.1419, 0.9725, 0.7417], ["O", 0.2258, 0.9307, 0.8971], ["O", 0.7856, 0.2483, 0.7049], ["O", 0.0251, 0.0572, 0.7756], ["Zr", 0.7217, 0.9668, 0.8177], ["O", 0.5894, 0.4814, 0.8276], ["O", 0.5135, 0.3896, 0.8973], ["O", 0.3726, 0.4806, 0.7605], ["O", 0.8236, 0.6519, 0.6134], ["O", 0.3519, 0.1116, 0.6681], ["O", 0.1404, 0.0716, 0.869], ["O", 0.7266, 0.6201, 0.8685], ["P", 0.8728, 0.4139, 0.7073], ["O", 0.4958, 0.0134, 0.9653], ["Zr", 0.6734, 0.0601, 0.9399], ["P", 0.4107, 0.8387, 0.7084], ["O", 0.3293, 0.4838, 0.9217], ["O", 0.7752, 0.455, 0.7246], ["O", 0.3291, 0.1506, 0.6144], ["O", 0.3303, 0.6739, 0.6148], ["Zr", 0.8552, 0.5997, 0.6509], ["O", 0.0863, 0.7568, 0.6584], ["O", 0.1234, 0.3052, 0.6175], ["O", 0.1956, 0.1342, 0.9278], ["O", 0.5291, 0.9992, 0.6146], ["O", 0.3691, 0.9572, 0.7155], ["P", 0.435, 0.5749, 0.944], ["O", 0.1615, 0.4614, 0.6594], ["O", 0.8024, 0.1383, 0.6143], ["O", 0.7721, 0.2267, 0.9135], ["O", 0.7474, 0.0756, 0.8653], ["O", 0.1885, 0.8618, 0.9638], ["O", 0.1432, 0.5609, 0.8398], ["O", 0.6742, 0.888, 0.9648], ["O", 0.8787, 0.8061, 0.7552], ["P", 0.4225, 0.9609, 0.838], ["O", 0.2001, 0.8477, 0.6133], ["O", 0.8118, 0.4999, 0.9224], ["O", 0.4782, 0.4902, 0.9657], ["O", 0.7134, 0.3799, 0.858], ["O", 0.9023, 0.7147, 0.7018], ["P", 0.229, 0.4822, 0.8423], ["O", 0.6723, 0.0071, 0.6577], ["Zr", 0.0864, 0.6932, 0.8152], ["Zr", 0.1661, 0.9751, 0.6408], ["P", 0.1926, 0.9613, 0.8678], ["O", 0.8309, 0.6402, 0.9659], ["O", 0.6671, 0.8645, 0.6148], ["P", 0.8282, 0.503, 0.9537], ["O", 0.8736, 0.8089, 0.6565], ["O", 0.3027, 0.4803, 0.8146], ["O", 0.4664, 0.9245, 0.8681], ["O", 0.9735, 0.1358, 0.9189], ["O", 0.9883, 0.1944, 0.6658], ["O", 0.352, 0.7752, 0.679], ["O", 0.3394, 0.7205, 0.7314], ["P", 0.3841, 0.434, 0.7289], ["Zr", 0.7357, 0.6145, 0.7338], ["O", 0.4988, 0.1278, 0.9155], ["Zr", 0.2848, 0.0813, 0.7081], ["Zr", 0.315, 0.033, 0.9371], ["O", 0.3482, 0.5435, 0.865], ["O", 0.8224, 0.1016, 0.7845]]}, "definitions": "The barrier for holes is the channel's valence edge less the insulator's, and that for electrons is the insulator's conduction edge less the channel's. By our own rule, the glass's valence edge passes over one filled level for every 20 anions, which in oxides usually puts it 0.2 to 0.7 eV under the highest, and with nitrogen can put it further. Its conduction edge passes over up to as many empty levels that are spread over fewer than ten atoms.", "run_times": ["r²SCAN and HSE06 on the channel's crystal (8 atoms): 8 s on 16 vCPUs (Intel Xeon).", "melt, quench and vibrations of the glass with PET-MAD, 6 runs (104 atoms): 822 to 900 s each on 4 vCPUs (Intel Xeon).", "r²SCAN relaxation of the glass in the DFT code, 6 runs (104 atoms): 122 to 902 s each on 16 vCPUs (AMD EPYC, Intel Xeon).", "levels of the glass in the DFT code, once with HSE06 and twice with dielectric-dependent PBE0, 6 runs (104 atoms): 188 to 591 s each on 16 vCPUs (AMD EPYC, Intel Xeon).", "melt and quench of the insulator on the channel with PET-MAD, 10 runs (284 atoms): 735 to 1,590 s each on 16 vCPUs (AMD EPYC, Intel Xeon).", "r²SCAN relaxation of the stack in the DFT code, 10 runs (380 atoms): 234 to 702 s each on 16 vCPUs (AMD EPYC, Intel Xeon)."]}